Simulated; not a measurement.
{"formula": "TaNbC", "space_group": "P3m1", "property": "surface energy and work function", "of": {"face": "(1 0 -1 0)", "terminations": ["Nb, with C at 0.90 Å beneath it as cut", "Ta, with C at 0.90 Å beneath it as cut"]}, "method": {"name": "r²SCAN on a slab", "program": "dft", "known_error": "In our r²SCAN tests, work functions were 0.2 eV too low on average and up to 0.7 (37 faces of 16 crystals), and five elements' mean surface energies within 21% of measurement; compounds' are untested."}, "notes": ["The surface stress is rough: in our test on one face of a metal, it went from 0.8 to 1.9 N/m with the mesh and the thickness.", "The slab's two sides differ, so its energy and stress are their means, and any pair of numbers is in the order of the terminations.", "The slab is bare and stoichiometric. A learned potential (PET-OMat) chose its cut and starting positions, from which r²SCAN relaxed it, with its middle held. A reconstruction may have been missed, and no other thickness was tried.", "The values leave out spin–orbit coupling."], "structure": {"cell": {"a": 3.121, "c": 4.964}, "sites": [["Ta", "1a", 0, 0, 0], ["Nb", "1b", "1/3", "2/3", 0.4962], ["C", "1c", "2/3", "1/3", 0.7512]], "relaxed_in": "r²SCAN", "starting_structure": "a calculated one from the Alexandria database", "slab": {"atoms": 18, "thickness_A": 16.2, "surface_cell": {"a": 3.12, "b": 4.96, "gamma": 90.0}}}, "values": {"mean_surface_energy_J_per_m2": 3.6, "work_function_eV": [3.23, 3.7], "mean_tensile_surface_stress_averaged_over_directions_N_per_m": 2.3, "outer_atoms_move_out_from_slab_middle_A": [{"Nb": -0.25}, {"Ta": -0.27}]}, "ground_state": {"method": "r²SCAN", "program": "dft", "energy_above_hull_meV_per_atom": 3, "magnetic_order": "none"}, "notes_on_the_results": {"notes": ["The cut breaks 25.8 Ta–Nb (3.05 to 3.08 Å), 12.9 Nb–Nb (3.12 Å), 12.9 Ta–Ta (3.12 Å), 6.5 Nb–C (2.20 Å) and 6.5 Ta–C (2.18 Å) bonds per nm², for the two new faces together."]}, "run_times": {"this_property": ["The learned potential PET-OMat, first guess at the structure, which DFT may not use (3 atoms): 9 s on 4 vCPUs (AMD EPYC).", "The learned potential PET-OMat, screening and relaxations of candidate slabs, 3 runs (at most 112 atoms): from 17 s (1 face) to 1.8 min (12 faces) on 16 vCPUs (Intel Xeon), summing to 2.4 min.", "r²SCAN relaxation in a fixed cell (9 atoms, 144 k-points, cell with vacuum, 4 steps): 20 s on 4 vCPUs (AMD EPYC).", "r²SCAN relaxation in a fixed cell, 2 runs (cell with vacuum, 5 steps): 31 s (18 atoms, 96 k-points) and 49 s (21 atoms, 84 k-points) on 16 vCPUs (AMD EPYC).", "r²SCAN single point, 4 runs: from 17 s (3 atoms, 4,536 k-points) to 73 s (3 atoms, 5,040 k-points) on 4 vCPUs (AMD EPYC), summing to 3.0 min.", "r²SCAN single point, 2 runs (cell with vacuum): 27 s (18 atoms, 198 k-points) and 53 s (21 atoms, 180 k-points) on 16 vCPUs (AMD EPYC).", "Together these used 95 vCPU-minutes.", "These runs were for 3 cuts of its faces together."]}}